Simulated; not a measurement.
{"formula": "RbK2Na2As4", "space_group": "C2/m", "property": "relaxed structure and formation energy", "method": {"name": "r²SCAN+rVV10", "program": "dft"}, "notes": ["The hull is built from a list of measured and predicted phases of these elements, in the same method. Most of those were relaxed by a learned potential and then loosely by DFT, which in a few left the potential's cell as it was.", "The states at the Fermi level are averaged over about 0.1 eV.", "A label such as As1 counts that element's sites, in the structure's order.", "The formation energy is relative to bcc Rb, bcc K, bcc Na and grey As.", "Our list of phases has no other structure of this formula, so none was compared."], "values": {"formation_energy_eV_per_atom": -0.58, "energy_above_hull_meV_per_atom": 0, "cohesive_energy_eV_per_atom": 2.49, "band_gap_eV": 0.0, "states_at_fermi_level_per_eV_per_atom": 0.14, "unenhanced_sommerfeld_coefficient_mJ_per_K2_per_mol_of_atoms": 0.33, "density_g_per_cm3": 3.15, "volume_Å3_per_atom": 29.83, "magnetic_order": "none", "dimensions_of_bonding": 3, "is_polar": false, "nearest_neighbours_Å": {"As–As": 2.43, "Na–As": 2.98, "K–As": 3.36, "Rb–As": 3.67}, "neighbours": {"Rb": "6 As (4 at 3.67 and 2 at 3.75 Å) [RbAs₆ octahedron, angles 85 to 95°]", "K": "7 As at 3.36 to 3.57 Å and 1 Na at 3.38 Å", "Na": "5 As (1 at 2.98, 2 at 3.02 and 2 at 3.04 Å)", "As1": "2 As at 2.43 and 2.47 Å (109° apart), 2 Na at 3.04 Å, 4 K (2 at 3.36 and 2 at 3.57 Å) and 1 Rb at 3.75 Å", "As2": "1 As at 2.43 Å, 3 Na (1 at 2.98 and 2 at 3.02 Å), 3 K (2 at 3.38 and 1 at 3.42 Å) and 2 Rb at 3.67 Å"}, "shortest_distances_of_other_pairs_Å": {"Na–Na": 3.2, "K–K": 3.77, "Rb–Na": 3.82}, "lowest_mixture_of_other_formulas": [{"formula": "KAs", "space_group": "P2_12_12_1", "share_of_atoms": 0.444, "formation_energy_eV_per_atom": -0.592, "structure_is_from": "the Materials Project"}, {"formula": "Rb3Na2As4", "space_group": "C2/m", "share_of_atoms": 0.333, "formation_energy_eV_per_atom": -0.566, "structure_is_from": "OQMD"}, {"formula": "Na3As", "space_group": "P6_3/mmc", "share_of_atoms": 0.127, "formation_energy_eV_per_atom": -0.544, "structure_is_from": "the Materials Project"}, {"formula": "Na5As4", "space_group": "C2/m", "share_of_atoms": 0.095, "formation_energy_eV_per_atom": -0.518, "structure_is_from": "the Materials Project"}], "energy_above_that_mixture_meV_per_atom": -10}, "structure": {"cell": {"a": 14.018, "b": 4.939, "c": 9.507, "beta": 125.33}, "sites": [["Rb", "2a", 0, 0, 0], ["K", "4i", 0.3586, 0, 0.5189], ["Na", "4i", 0.3135, 0, 0.1286], ["As", "4i", 0.0563, 0, 0.659], ["As", "4i", 0.2632, 0, 0.7783]], "relaxed_in": "r²SCAN+rVV10", "before_relaxation": {"source": "a calculated one from the Open Quantum Materials Database", "space_group": "C2/m", "cell": {"a": 13.512, "b": 5.019, "c": 9.756, "beta": 124.78}, "sites": [["Rb", "2a", 0, 0, 0], ["K", "4i", 0.3488, 0, 0.5025], ["Na", "4i", 0.3194, 0, 0.129], ["As", "4i", 0.05, 0, 0.6539], ["As", "4i", 0.268, 0, 0.7854]]}}, "notes_on_the_results": {"notes": ["DFT reaches this structure both by itself and after a learned potential has taken the relaxation's first steps. No distortion of lower symmetry was looked for, except any that an order of spins or orbitals brings, so the crystal may be unstable against one.", "Through its 5 As, Na shares edges with 4 Na. That count leaves out Rb and K.", "The relaxed crystal is itself among the listed phases, one from OQMD.", "No moments survive from a start with parallel spins."], "on_the_method": {"known_error": "On compounds with a large volume per atom in our tests, it missed measured formation enthalpies by 0.06 eV per atom and volumes by 1.7% on average. Its competing phases and elements may have used any of our builds. Put on one zero, their energies agreed within 0.13 meV per atom in nine of ten, but about one magnetic run in fifty ended in another state."}}, "run_times": {"relaxation_and_ground_state": ["The learned potential PET-MAD, first guess at the structure, which DFT may not use (9 atoms): 12 s on 4 vCPUs (Intel Xeon).", "r²SCAN+rVV10 single point, 3 runs (9 atoms): from 17 s (120 k-points, light settings) to 25 s (45 k-points, spin-polarised) on 4 vCPUs (Intel Xeon), summing to 63 s.", "r²SCAN+rVV10 single point, 2 runs (9 atoms): 9 s (120 k-points, spin-polarised, light settings) and 18 s (360 k-points) on 16 vCPUs (Intel Xeon).", "r²SCAN+rVV10 relaxation, 2 runs (9 atoms): 11 s (60 k-points, 7 steps) and 15 s (160 k-points, 6 steps) on 16 vCPUs (Intel Xeon).", "r²SCAN+rVV10 single point with band energies (9 atoms, 192 k-points, bands at 225 k-points): 13 s on 16 vCPUs (Intel Xeon).", "Together these used 23 vCPU-minutes."]}}